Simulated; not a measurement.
{"formula": "Cu2SiS3", "space_group": "Cc", "property": "point defect", "of": {"defect": "P on Si's site"}, "method": {"name": "DD-RSH-CAM supercell at one k-point, with the atoms held where r²SCAN left them after a search in PBEsol, and corrected for its size", "program": "VASP 6.6.1, with our DFT code for the band gap and the permittivities, and pydefect 0.10.1 for the correction", "known_error": "Seventeen donors' levels were 0.19 eV from measured ones on average, but the six deeper than 0.1 eV were 0.4 off and the worst 1.7."}, "notes": ["Charges from +1 to −1 were calculated, in a supercell of 48 atoms whose images lie 9.6 Å apart. There, at one mean-value k-point, away from Γ, VASP relaxed nine defect structures with PBEsol, and then, with r²SCAN, the best at each charge that the defect held. A relaxation stops, often at its first step in the second functional, once it is predicted to gain under 4 meV more in the first or 8 meV in the second, and that gain is counted. One that runs out of steps may have up to 50 meV left. The size correction (after Kumagai and Oba) uses a static permittivity of 9.0 to 10.7 by axis.", "Only the nearest neighbours are listed, so longer bonds may be left out.", "The remaining notes are on the crystal's structure and ground state.", "r²SCAN puts Cu's and Ag's filled d levels too high, so such a compound's gap is typically 0.6 to 1.1 eV too narrow, and can close."], "values": {"host_band_gap_eV": 2.95, "stable_charges": [1, 0, -1], "transition_levels": [{"charges": "+1/0", "above_valence_band_eV": 1.01, "below_conduction_band_eV": 1.94}, {"charges": "0/-1", "above_valence_band_eV": 1.34, "below_conduction_band_eV": 1.61}]}, "structure": {"cell": {"a": 6.308, "b": 11.103, "c": 6.288, "beta": 108.32}, "sites": [["Cu", "4a", 0, 0.0875, 0], ["Cu", "4a", 0, 0.2549, 0.4969], ["Si", "4a", 0.0215, 0.4152, 0.0197], ["S", "4a", 0.3716, 0.4158, 0.1168], ["S", "4a", 0.3821, 0.2387, 0.6171], ["S", "4a", 0.387, 0.0758, 0.1442]], "relaxed_in": "r²SCAN", "starting_structure": "a calculated one from the Materials Project"}, "ground_state": {"method": "r²SCAN", "program": "our DFT code", "energy_above_hull_meV_per_atom": 6, "magnetic_order": "none"}, "notes_on_the_results": {"notes": ["VASP then ran DD-RSH-CAM on four of the defect's structures and on the perfect cell, with the atoms held. Those are the states that were stable in r²SCAN or might become so, and the hybrid hasn't tested any other charge. The valence-band top is the perfect cell's highest level, moved by r²SCAN's step from its k-point to the true top, and the gap of 2.9 eV is DD-RSH-CAM's by our DFT code. DD-RSH-CAM's share of exact exchange falls from 100% at short range to 13% at long range, which is the inverse of the crystal's electronic permittivity, and is half way between at 0.4 Å. In our tests DD-RSH-CAM gives Cu₂O its measured gap, but makes those of CuCl, CuBr and CuI 0.5 to 0.8 eV too wide.", "As the Fermi level rises through the gap, the defect's charge goes from +1 to 0, then −1. (+1/0) lies 1.01 eV above the valence-band top and 1.94 eV below the conduction-band bottom. (0/−1) lies 1.34 eV above the valence-band top and 1.61 eV below the conduction-band bottom.", "Counting from the valence-band top, the study from r²SCAN's energies, in HSE06's gap of 2.5 eV, has (+1/0) at 0.76 eV; (0/−1) at 1.20 eV. That puts (+1/0) 1.69 eV and (0/−1) 1.25 eV below HSE06's conduction-band bottom.", "At a charge of +1, it has 4 S at 2.06 to 2.31 Å, where Si had 4 S at 2.10 to 2.25 Å. At a charge of 0, with one unpaired electron and 52% of the atoms' spin on one S and one P, it has 3 S at 2.08 to 2.26 Å, where Si had 4 S at 2.10 to 2.25 Å (of which 1 S is now 2.72 Å away). At a charge of −1, it has 3 S at 2.11 to 2.34 Å, where Si had 4 S at 2.10 to 2.25 Å (of which 1 S is now 2.94 Å away)."]}, "run_times": {"this_property": ["Our DFT code, r²SCAN DFPT permittivity and Born charges with their ground state (12 atoms, 80 k-points, further k-points of its own for the field's response): 5 s on one H100 GPU.", "Our DFT code, RPA@r²SCAN dielectric matrix at one q-point with its ground state (12 atoms, 3 k-points, 872 empty bands, 150 eV screening cutoff): 25 s on 16 vCPUs (AMD EPYC).", "Our DFT code, DD-RSH-CAM single point (12 atoms, 45 k-points): 66 s on 16 vCPUs (AMD EPYC).", "Our DFT code, DD-RSH-CAM's screened stand-in single point with band energies (12 atoms, 45 k-points, bands at 4 k-points): 3.1 min on 16 vCPUs (AMD EPYC).", "Our DFT code, r²SCAN single point (12 atoms, 45 k-points): 6 s on 4 vCPUs (AMD EPYC 9R45).", "Our DFT code, HSE06 single point with band energies (12 atoms, 45 k-points, bands at 4 k-points): 86 s on 16 vCPUs (AMD EPYC).", "Our DFT code, r²SCAN single point with band energies (12 atoms, 108 k-points, bands at 4 k-points): 20 s on 4 vCPUs (AMD EPYC).", "Our DFT code, r²SCAN DFPT Γ-point phonons, permittivity and Born charges with their ground state (12 atoms, 80 k-points, further k-points of its own for the field's response): 86 s on 16 vCPUs (AMD EPYC).", "pydefect, finite-size charge corrections, 18 runs: 2 to 4 s each on 4 vCPUs (AMD EPYC), summing to 50 s.", "Its runs, timed or not, include those on the perfect crystal, and the semilocal search for the defect's structures."]}}